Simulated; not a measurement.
{"formula": "FeZrTe", "space_group": "F-43m", "property": "lattice thermal conductivity", "of": {"temperature_K": 600}, "method": {"name": "the phonons' Boltzmann equation with three-phonon, four-phonon and isotope scattering, and wave-like tunnelling between branches, on forces from r²SCAN", "program": "The DFT code, phono3py 4.13 and FourPhonon 1.3, with our own scripts for the force constants", "known_error": "In our test of r²SCAN near 300 K on 44 crystals that are bonded in three dimensions, it lay typically 13% above single crystals' measured values and 50% above polycrystals', and one in ten was off by a factor of 2."}, "notes": ["The conductivity is a mean over directions, for the perfect lattice as it is at 0 K, whether or not that survives to this temperature.", "The force constants were fitted to the forces in 78 randomly displaced supercells, with Born charges found by perturbation theory with r²SCAN.", "The strongest bonds set the cubic forces' share, which says little of a loosely held atom.", "The carriers' medians are weighted by the heat that each mode carries, and that of the free path needn't be the product of the other two. These medians follow whichever modes still carry the heat, so more scattering can raise them.", "Branches are counted from the lowest at each wavevector.", "The phonons' mesh has 4,913 wavevectors, and a listed mode's share of the heat is that of all its equivalent wavevectors together. The modes nearest Γ also stand for the longer waves that the mesh misses, so their shares, and those of the lowest frequencies, depend on the mesh.", "Tunnelling between branches is in the conductivity, and is left out of the shares of the heat and of the medians.", "The grains' walls are taken to scatter every phonon.", "The crystal is taken as perfectly ordered, and any mixing of its elements on one kind of site, as in a solid solution, would usually lower the conductivity, and greatly if their masses differ widely.", "Wavevectors q are in the reciprocal axes of the conventional cell.", "The values leave out spin–orbit coupling.", "The remaining notes are on the crystal's structure and ground state.", "The gap in r²SCAN is typically 20 to 30% too narrow, by our tests.", "r²SCAN puts the magnetic metals Cr, Fe and Co too low in energy beside many of their compounds, so this crystal's energy above the hull may be too high."], "values": {"conductivity_W_per_m_K": 11, "isotopically_pure_conductivity_W_per_m_K": 11, "conductivity_in_100_nm_grains_W_per_m_K": 8.7, "frequency_below_which_heat_is_carried_in_100_nm_grains_cm-1": {"50%": 119, "90%": 191}, "percent_of_heat_by_the_lowest_three_branches_in_100_nm_grains": 80, "lattice_thermal_diffusivity_mm2_per_s": 5.0, "isochoric_heat_capacity_MJ_per_m3_K": 2.2, "heat_carriers": {"median_free_path_nm": 19, "median_speed_km_per_s": 3.1, "median_lifetime_ps": 5.5, "percent_of_heat_capacity_that_carries_half_the_heat": 5.3}, "frequency_below_which_heat_is_carried_cm-1": {"50%": 113, "90%": 188}, "percent_of_heat_by_frequency_cm-1": {"0 to 50": 16, "50 to 75": 10, "75 to 100": 15, "100 to 125": 19, "125 to 150": 19, "150 to 175": 6, "175 to 200": 9, "200 to 225": 3, "over 225": 3}, "percent_of_heat_by_branch": {"1": 19, "2": 28, "3": 37, "4": 8, "5": 3, "6": 2, "7 to 9": 3}, "modes_that_carry_the_most_heat": [{"branch": 3, "at": "q = (1/17, 1/17, 1/17)", "equivalent_wavevectors": 8, "frequency_cm-1": 30, "speed_km_per_s": 5.2, "lifetime_ps": 48, "percent_of_heat": 2.7}, {"branch": 3, "at": "q = (3/17, 1/17, 1/17)", "equivalent_wavevectors": 24, "frequency_cm-1": 61, "speed_km_per_s": 5.7, "lifetime_ps": 15, "percent_of_heat": 2.0}, {"branch": 3, "at": "q = (2/17, 0, 0)", "equivalent_wavevectors": 6, "frequency_cm-1": 39, "speed_km_per_s": 6.0, "lifetime_ps": 32, "percent_of_heat": 1.6}, {"branch": 3, "at": "q = (2/17, 2/17, 0)", "equivalent_wavevectors": 12, "frequency_cm-1": 50, "speed_km_per_s": 5.3, "lifetime_ps": 18, "percent_of_heat": 1.2}, {"branch": 3, "at": "q = (5/17, 3/17, 1/17)", "equivalent_wavevectors": 48, "frequency_cm-1": 103, "speed_km_per_s": 5.0, "lifetime_ps": 6.4, "percent_of_heat": 1.2}, {"branch": 3, "at": "q = (7/17, 3/17, 1/17)", "equivalent_wavevectors": 48, "frequency_cm-1": 134, "speed_km_per_s": 4.6, "lifetime_ps": 7.4, "percent_of_heat": 1.2}, {"branch": 3, "at": "q = (4/17, 2/17, 0)", "equivalent_wavevectors": 24, "frequency_cm-1": 81, "speed_km_per_s": 5.5, "lifetime_ps": 10, "percent_of_heat": 1.2}, {"branch": 1, "at": "q = (3/17, 1/17, 1/17)", "equivalent_wavevectors": 24, "frequency_cm-1": 32, "speed_km_per_s": 3.1, "lifetime_ps": 26, "percent_of_heat": 1.1}], "heat_capacity_weighted_anharmonic_linewidth_percent_of_frequency": 1.3, "cubic_forces_at_classical_thermal_displacements_percent_of_harmonic": 16, "four_phonon_percent_of_heat_carrying_phonons_scattering": 8, "tunnelling_percent_of_conductivity": 2}, "structure": {"cell": {"a": 6.056}, "sites": [["Fe", "4a", 0, 0, 0], ["Zr", "4c", 0.25, 0.25, 0.25], ["Te", "4d", 0.75, 0.75, 0.75]], "relaxed_in": "r²SCAN", "starting_structure": "a calculated one from the Alexandria database"}, "ground_state": {"method": "r²SCAN", "program": "dft", "energy_above_hull_meV_per_atom": 250, "magnetic_order": "none"}, "notes_on_the_results": {"notes": ["The conductivity would be 9% higher without four-phonon scattering, and 1% lower in the relaxation-time approximation.", "Our own correction for the longest sound waves, which phono3py's mesh samples poorly, gives 4% of the conductivity.", "By the fitted force constants, the lowest optical mode at Γ is 200 cm⁻¹, with 53% of its kinetic energy on Te, 36% on Zr and 11% on Fe; and the lowest mode of the waves that double the cell, at X, is 97 cm⁻¹, moving the atoms mostly along the wavevector, with 60% of its kinetic energy on Te and 40% on Zr. A mode can be low because its atoms are heavy, so these shares needn't show which atom is held most loosely.", "A separate calculation of its harmonic spectrum, by frozen waves, found no imaginary mode at its own wavevectors."]}, "run_times": {"this_property": ["Drawing of randomly displaced supercells: 1 s on 4 vCPUs (AMD EPYC).", "r²SCAN single point, 76 runs: from 9 s (18 atoms, 18 k-points) to 24 s (24 atoms, 24 k-points) on 4 vCPUs (AMD EPYC), summing to 22 min.", "r²SCAN single point, 6 runs (30 atoms): from 8 s (18 k-points) to 13 s (3×3×3 k-mesh) on 16 vCPUs (AMD EPYC), summing to 66 s.", "r²SCAN DFPT permittivity and Born charges with their ground state (3 atoms, 7×7×7 k-mesh, further k-points of its own for the field's response): 8 s on 4 vCPUs (AMD EPYC).", "phono3py and FourPhonon, phonon Boltzmann transport with three-phonon scattering and randomly sampled four-phonon processes, after a fit of force constants to given forces (3 atoms, 4,913 three-phonon q-points): 84 s on 16 vCPUs (Intel Xeon).", "Together these used 2.1 vCPU-hours."]}}